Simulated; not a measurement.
{"formula": "Ti5Ga3", "space_group": "P6_3/mcm", "property": "Bader charges", "method": {"name": "r²SCAN, with Bader's analysis of the density", "program": "our DFT code", "known_error": "In our tests on over 100 crystals, our DFT code's and VASP's mean charges of an element differed by 0.01 e in the median, and by about 0.3 e at most, in perchlorates, where our DFT code's match a calculation with all the electrons."}, "notes": ["A Bader charge is not an oxidation state: in a salt it's usually smaller, and in an alloy it also counts how the atoms share the space.", "Our own script averages the atoms' charges, and gives any maximum of the density on a bond between two like atoms of a non-metal or metalloid to those atoms.", "Electrons between the atoms, as in an electride, count as an atom's unless the density has a maximum there.", "The remaining notes are on the crystal's structure and ground state.", "A real form can lie above another if it is made at high pressure or temperature. DFT can also misrank two forms, as r²SCAN puts rutile above anatase, and hcp Co above bcc.", "r²SCAN can give a metal moments that are too large, or that the real one lacks, and can choose the wrong order."], "caution": "The crystal's structure or ground state is in some doubt; see the notes after the results.", "structure": {"cell": {"a": 7.572, "c": 5.303}, "sites": [["Ti", "4d", "1/3", "2/3", 0], ["Ti", "6g", 0.239, 0, 0.25], ["Ga", "6g", 0.6059, 0, 0.25]], "relaxed_in": "r²SCAN", "starting_structure": "a calculated one from the Materials Project"}, "values": {"mean_charges_e": {"Ti": 1.07, "Ga": -1.78}, "mean_basin_volumes_Å3": {"Ti": 12.7, "Ga": 22.8}}, "ground_state": {"method": "r²SCAN", "program": "our DFT code", "energy_above_hull_meV_per_atom": 26, "magnetic_order": "ferromagnetic"}, "notes_on_the_results": {"notes": ["The remaining notes are on the crystal's structure and ground state.", "The crystal lies 26 meV per atom above another structure of this formula, one from the Materials Project in space group I4/mcm."]}, "run_times": {"this_property": ["Our DFT code, r²SCAN single point with Bader charges (16 atoms, 480 k-points, spin-polarised): 26 s on 16 vCPUs (AMD EPYC)."]}}